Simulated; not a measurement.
{"formula": "Ca3Al2Ge3O12", "space_group": "Ia-3d", "property": "spin–orbit splittings at the band edges", "method": {"name": "r²SCAN with spin–orbit coupling", "program": "dft", "known_error": "In our tests on 11 semiconductors with no atom heavier than tellurium, r²SCAN's split-off energies were typically 5% under the measured ones (in Carrier and Wei, arXiv:cond-mat/0403409), while its gaps are usually too narrow, and its spin splittings have had only one test against measurement (Sakano et al., arXiv:1205.3005)."}, "notes": ["The bands, and so the gap, were made self-consistent with spin–orbit coupling, with no atom moved.", "The crystal has an inversion, which with time reversal keeps every level twofold, so no band's spins are split.", "The remaining notes are on the crystal's structure and ground state.", "The gap in r²SCAN is typically 20 to 30% too narrow, by our tests."], "structure": {"cell": {"a": 12.116}, "sites": [["Ca", "24c", 0.125, 0, 0.25], ["Al", "16a", 0, 0, 0], ["Ge", "24d", 0.375, 0, 0.25], ["O", "96h", 0.0331, 0.0477, 0.6476]], "relaxed_in": "r²SCAN", "starting_structure": "a calculated one from the Materials Project"}, "values": {"r²SCAN_gap_without_the_coupling_eV": 4.51, "r²SCAN_gap_with_the_coupling_eV": 4.51, "valence_top_at": "Γ", "conduction_bottom_at": "Γ", "valence_spin_splitting_meV": 0, "valence_spin_splitting_coefficient_α_eV_Å": 0, "conduction_spin_splitting_meV": 0, "conduction_spin_splitting_coefficient_α_eV_Å": 0}, "measured": ["Measured: optical gap 6.0 eV (garnet, approximate, absorption edge near 210 nm, diffuse reflectance)."], "ground_state": {"method": "r²SCAN", "program": "dft", "energy_above_hull_meV_per_atom": 0, "magnetic_order": "none"}, "notes_on_the_results": {"notes": ["Without the coupling, the valence edge at Γ is a threefold level. With it, the second pair of levels there lies under 1 meV lower than the first, and the third 3.9 meV lower. The closest fit to one threefold level has a split-off energy of 3.9 meV. That doesn't count as a value, since without the coupling another level lies only 47 meV beyond it, and may be among those pairs.", "Without the coupling, the conduction edge isn't a threefold level that lies clear of the other bands, so it gets no split-off energy."]}, "run_times": {"this_property": ["r²SCAN+SOC single point with band energies (80 atoms, 3×3×3 k-mesh, with a search for the band edges over many further k-points): 42 s on 16 vCPUs (AMD EPYC)."]}}